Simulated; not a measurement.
{"material": "amorphous SiO₂/largely crystalline HfO₂ with an oxide layer of 50% Po and 50% Y, at 3.6×10¹⁴ cations/cm²", "family": "thinner and thicker dipole layers between amorphous silica and largely crystalline hafnia", "design": {"dopant": "Y", "codopant": "Po", "share": 50, "cations": 4}, "added_cations_1e14_per_cm2": {"Po": 1.81, "Y": 1.81}, "method": "Learned potentials made this structure. NEP89 quenched the two films, and PET-MAD relaxed them, and then, with every mass set to 25 u, melted the middle of the stack at 5000 K, held it at 3200 K for 4.5 ps, cooled it to 1400 K in 9 ps and then to 100 K, and relaxed it. r²SCAN at 500 eV (PAW, Γ point, dipole correction) then relaxed it for up to 12 steps, towards 0.12 eV/Å. Atoms tagged 0 stayed where the potentials put them, and those tagged 2 moved as one body. The undoped stacks' and crystalline oxides' values were calculated beforehand in the DFT code, with the same PAW files. A threshold shift is the vacuum step of a blank, which is the same stack with a layer of HfO₂, less this stack's. The blank's layer has as many cations as this one. What HSE06 adds to the blank is taken from a blank with eight. No cell was tested for whether bonds still join the silica to the hafnia.", "check_against_measurements": "At this dose the method failed its check. With La, Al and Y, mean shifts from the blank were 0.165 V off, where predicting no shift gives 0.166, though the three came out in the measured order. From the stack with no layer, which wasn't the check's zero, they were 0.05 V off. The measured values were interpolated or scaled from other doses, and the other elements and quantities are unchecked at this one. No measured shift was compared for Po. Measured with Y alone, in other stacks: −0.14 V for 0.1 nm of its oxide, and −0.22 V for 0.7 nm (Zheng et al., IEEE Transactions on Electron Devices, 2022).", "limits": "There is no silicon channel, gate metal or fixed charge, and the layer was put at the interface by hand. The potentials have no explicit long-range electrostatics. PET-MAD's energies favour large dipoles more than r²SCAN's do, so it probably exaggerates differences between layers. The slab's free faces can set its gap. The melt's height is fixed by an assumed volume for each oxide, which the added thickness mostly repeats.", "note": "This is one small glass. Its step scatters from glass to glass by 0.6 to 1.2 V, depending on the layer, so only the mean of many is a prediction. A state's shares are as the DFT code divides it among the atoms, and another division would give other shares.", "zero_of_the_shifts": "The blank only adds HfO₂ to HfO₂, which should shift nothing, yet its vacuum step lies 0.21 ± 0.05 V from that of the stack with no layer, for an unknown cause. So the zero of these shifts is unsure by about that much, and those from the blank were mostly more negative than the measured ones.", "threshold_shift_of_all_cells_V": {"mean": -0.517, "standard_error": 0.073, "cells": 127, "mean_from_the_stack_with_no_layer": -0.297}, "r2SCAN": {"vacuum_step_hafnia_less_silica_eV": 0.07, "slab_gap_eV": 1.76, "highest_filled_state_shares": {"O": 0.96, "Si": 0.0, "Hf": 0.04, "Po": 0.0, "Y": 0.0}, "lowest_empty_state_shares": {"O": 0.47, "Si": 0.02, "Hf": 0.03, "Po": 0.48, "Y": 0.0}, "threshold_shift_V": -0.987, "largest_force_left_eV_per_angstrom": 0.046, "dopants": {"Po": {"effective_coordination_number": 3.85, "oxygen_bond_angstrom": 2.093, "share_of_its_oxygens_on_Si": 0.43, "share_of_its_oxygens_on_Hf": 0.71}, "Y": {"effective_coordination_number": 5.45, "oxygen_bond_angstrom": 2.284, "share_of_its_oxygens_on_Si": 0.36, "share_of_its_oxygens_on_Hf": 0.91}}, "Si_O_Si_bridges": 40, "oxygens_on_one_Si": 16, "O_O_bonds": 0}, "structure_from_the_learned_potentials": {"cell_angstrom": [10.5, 10.5, 28.0], "elements": "O Si O O O O O O Si Si O O O Si O O O Si O O Si O O O Si Si O Si Si Si Si O O O O O O Si Si O Si O Si O O O O O Si Si O O O Si O O O Si O O Si O Si O O Si Si O O O O O Hf O O O Hf O O O O O O O O O Hf O Hf O O O O O O O Hf O O O O O Hf O Hf O O O Hf O Hf Hf Hf O O O Hf O Hf Hf O O O Hf Hf O Hf O Hf O O Hf O O O Hf O Hf Hf Hf O Hf O O O Po O Y O O O Po O O Y", "tags": "11000011000111110101000110110001100010001001010111000100100101010110100021211122221122221212212211122111121222221212111121122122212211111212211111111111111", "positions_angstrom": [[9.759, 8.64, 14.216], [0.665, 1.295, 9.406], [7.84, 9.416, 5.817], [8.157, 5.403, 7.606], [1.144, 0.239, 6.064], [3.814, 4.537, 5.804], [6.942, 8.662, 10.055], [5.004, 10.369, 10.496], [5.002, 1.686, 6.339], [2.759, 5.348, 6.767], [5.724, 2.92, 5.593], [6.874, 4.532, 12.457], [3.377, 1.61, 11.726], [4.915, 1.191, 11.495], [7.095, 9.094, 14.9], [4.354, 8.898, 14.17], [7.448, 3.324, 9.114], [8.217, 8.411, 13.875], [1.737, 1.59, 8.186], [2.371, 9.894, 12.72], [8.158, 5.497, 5.978], [0.932, 2.723, 5.866], [3.029, 6.828, 6.185], [9.461, 4.933, 9.917], [8.128, 8.139, 10.967], [9.995, 9.21, 8.869], [9.586, 8.464, 10.284], [2.009, 0.796, 12.003], [6.322, 9.556, 6.383], [4.019, 7.942, 6.801], [8.679, 4.283, 8.656], [5.344, 5.572, 10.168], [8.004, 8.927, 12.364], [1.177, 5.092, 6.666], [6.14, 9.698, 8.001], [0.122, 8.522, 5.821], [9.212, 2.924, 14.509], [4.744, 5.787, 8.663], [5.435, 4.437, 6.048], [9.903, 0.354, 8.919], [6.279, 5.751, 11.576], [5.652, 0.36, 5.722], [0.051, 3.935, 6.443], [5.1, 6.348, 12.591], [9.838, 3.474, 7.838], [5.465, 2.437, 10.563], [8.956, 8.503, 7.857], [1.378, 0.41, 10.562], [10.337, 4.024, 10.931], [6.35, 2.173, 9.219], [4.578, 7.365, 8.237], [5.369, 8.294, 5.969], [9.338, 4.465, 5.49], [2.766, 8.785, 13.82], [8.583, 6.984, 5.578], [2.973, 9.179, 6.71], [0.176, 2.648, 10.159], [1.333, 9.26, 6.667], [5.412, 1.902, 7.884], [1.185, 4.651, 11.616], [9.041, 8.372, 6.235], [3.783, 1.848, 14.898], [1.845, 1.586, 6.566], [1.81, 8.874, 15.108], [5.596, 4.886, 7.61], [9.827, 2.504, 15.958], [6.283, 10.002, 9.55], [3.397, 1.702, 6.156], [2.322, 7.263, 13.24], [3.217, 5.222, 8.349], [0.969, 8.95, 8.224], [6.674, 5.241, 5.349], [6.476, 7.668, 22.225], [7.81, 6.811, 13.977], [10.432, 5.93, 22.598], [4.143, 6.137, 18.935], [5.175, 0.227, 14.825], [9.313, 2.404, 19.094], [2.374, 9.426, 22.645], [5.179, 9.417, 22.594], [2.693, 4.17, 20.821], [10.473, 4.181, 20.635], [3.772, 9.133, 18.941], [6.657, 3.053, 18.167], [2.375, 5.92, 22.639], [7.948, 0.671, 20.834], [6.474, 0.669, 22.221], [7.62, 9.422, 22.651], [0.046, 4.1, 18.604], [10.479, 0.672, 20.638], [1.775, 7.192, 16.852], [10.425, 2.433, 22.589], [2.698, 0.671, 20.83], [1.248, 2.437, 18.19], [5.229, 7.662, 20.636], [7.951, 7.675, 20.84], [2.704, 1.756, 16.888], [4.149, 5.787, 15.324], [1.628, 5.052, 18.142], [5.222, 4.167, 20.628], [2.368, 2.425, 22.64], [3.519, 3.749, 16.547], [5.885, 1.216, 18.3], [9.272, 9.731, 18.864], [8.31, 4.781, 13.895], [10.481, 7.687, 20.645], [1.516, 0.037, 17.544], [7.945, 4.177, 20.828], [3.813, 5.92, 21.112], [7.616, 2.422, 22.64], [9.063, 5.925, 21.124], [1.225, 4.174, 22.218], [0.249, 7.313, 15.392], [5.228, 0.664, 20.633], [4.404, 7.789, 16.818], [5.178, 5.913, 22.59], [5.422, 7.862, 18.589], [0.943, 2.641, 15.549], [2.734, 8.996, 17.178], [0.682, 3.536, 13.652], [5.174, 2.42, 22.587], [6.48, 9.592, 18.283], [7.622, 6.598, 11.186], [1.231, 7.675, 22.228], [1.225, 0.674, 22.223], [6.604, 6.546, 17.471], [3.814, 9.421, 21.117], [7.621, 5.918, 22.649], [9.058, 2.426, 21.115], [10.321, 5.466, 14.426], [10.43, 9.433, 22.609], [3.809, 2.421, 21.11], [4.029, 1.783, 18.4], [9.476, 1.075, 16.646], [3.756, 10.477, 16.313], [7.555, 4.71, 17.589], [9.359, 7.677, 16.613], [6.471, 4.17, 22.216], [10.453, 0.81, 18.59], [9.067, 9.426, 21.129], [2.699, 7.673, 20.833], [3.184, 5.769, 17.274], [7.057, 4.736, 15.492], [8.957, 5.429, 18.854], [6.298, 0.908, 16.331], [4.539, 3.808, 14.762], [7.204, 0.834, 9.568], [5.891, 7.031, 15.292], [9.371, 3.797, 16.872], [5.588, 0.94, 12.947], [1.076, 1.8, 12.842], [3.043, 5.816, 12.037], [9.538, 3.837, 12.328], [2.811, 4.322, 13.503], [8.28, 9.534, 16.951]]}, "structure_after_r2SCAN": {"cell_angstrom": [10.5, 10.5, 28.0], "elements": "O Si O O O O O O Si Si O O O Si O O O Si O O Si O O O Si Si O Si Si Si Si O O O O O O Si Si O Si O Si O O O O O Si Si O O O Si O O O Si O O Si O Si O O Si Si O O O O O Hf O O O Hf O O O O O O O O O Hf O Hf O O O O O O O Hf O O O O O Hf O Hf O O O Hf O Hf Hf Hf O O O Hf O Hf Hf O O O Hf Hf O Hf O Hf O O Hf O O O Hf O Hf Hf Hf O Hf O O O Po O Y O O O Po O O Y", "tags": "11000011000111110101000110110001100010001001010111000100100101010110100021211122221122221212212211122111121222221212111121122122212211111212211111111111111", "positions_angstrom": [[9.812, 8.469, 14.095], [0.682, 1.27, 9.405], [7.84, 9.416, 5.817], [8.157, 5.403, 7.606], [1.144, 0.239, 6.064], [3.814, 4.537, 5.804], [7.001, 8.638, 9.998], [5.052, 10.317, 10.507], [5.002, 1.686, 6.339], [2.759, 5.348, 6.767], [5.724, 2.92, 5.593], [6.912, 4.443, 12.373], [3.404, 1.524, 11.721], [4.95, 1.139, 11.502], [7.135, 8.922, 14.856], [4.374, 8.779, 14.084], [7.448, 3.324, 9.114], [8.255, 8.263, 13.826], [1.737, 1.59, 8.186], [2.38, 9.778, 12.648], [8.158, 5.497, 5.978], [0.932, 2.723, 5.866], [3.029, 6.828, 6.185], [9.48, 4.914, 9.912], [8.149, 8.083, 10.934], [9.995, 9.21, 8.869], [9.611, 8.438, 10.272], [2.039, 0.698, 11.968], [6.322, 9.556, 6.383], [4.019, 7.942, 6.801], [8.679, 4.283, 8.656], [5.337, 5.544, 10.157], [7.98, 8.831, 12.34], [1.177, 5.092, 6.666], [6.14, 9.698, 8.001], [0.122, 8.522, 5.821], [9.242, 2.767, 14.439], [4.744, 5.787, 8.663], [5.435, 4.437, 6.048], [9.903, 0.354, 8.919], [6.313, 5.692, 11.549], [5.652, 0.36, 5.722], [0.051, 3.935, 6.443], [5.147, 6.265, 12.58], [9.838, 3.474, 7.838], [5.473, 2.395, 10.562], [8.956, 8.503, 7.857], [1.419, 0.352, 10.51], [10.376, 3.999, 10.908], [6.358, 2.159, 9.219], [4.578, 7.365, 8.237], [5.369, 8.294, 5.969], [9.338, 4.465, 5.49], [2.784, 8.677, 13.755], [8.583, 6.984, 5.578], [2.973, 9.179, 6.71], [0.211, 2.625, 10.137], [1.333, 9.26, 6.667], [5.412, 1.902, 7.884], [1.219, 4.635, 11.572], [9.041, 8.372, 6.235], [3.805, 1.692, 14.85], [1.845, 1.586, 6.566], [1.834, 8.763, 15.04], [5.596, 4.886, 7.61], [9.851, 2.332, 15.891], [6.318, 9.983, 9.548], [3.397, 1.702, 6.156], [2.333, 7.16, 13.146], [3.217, 5.222, 8.349], [0.969, 8.95, 8.224], [6.674, 5.241, 5.349], [6.527, 7.5, 22.15], [7.851, 6.661, 13.898], [10.483, 5.762, 22.524], [4.157, 5.97, 18.849], [5.218, 0.084, 14.804], [9.361, 2.23, 19.01], [2.425, 9.258, 22.571], [5.23, 9.249, 22.52], [2.744, 4.002, 20.747], [10.524, 4.013, 20.561], [3.824, 8.962, 18.866], [6.694, 2.856, 18.104], [2.426, 5.752, 22.565], [8.0, 0.503, 20.76], [6.526, 0.501, 22.147], [7.672, 9.254, 22.577], [0.078, 3.932, 18.539], [10.53, 0.505, 20.564], [1.825, 7.041, 16.746], [10.476, 2.265, 22.515], [2.75, 0.503, 20.756], [1.291, 2.269, 18.125], [5.28, 7.495, 20.562], [8.002, 7.508, 20.766], [2.752, 1.591, 16.856], [4.183, 5.6, 15.219], [1.644, 4.862, 17.968], [5.273, 3.999, 20.554], [2.42, 2.257, 22.566], [3.622, 3.577, 16.512], [5.927, 1.021, 18.303], [9.31, 9.574, 18.786], [8.341, 4.641, 13.839], [10.532, 7.519, 20.571], [1.567, -0.125, 17.47], [7.996, 4.009, 20.754], [3.864, 5.752, 21.037], [7.667, 2.254, 22.566], [9.114, 5.758, 21.05], [1.276, 4.006, 22.144], [0.291, 7.176, 15.324], [5.279, 0.496, 20.559], [4.447, 7.621, 16.734], [5.229, 5.745, 22.516], [5.455, 7.679, 18.524], [0.967, 2.507, 15.493], [2.785, 8.834, 17.12], [0.709, 3.414, 13.634], [5.225, 2.253, 22.513], [6.514, 9.408, 18.237], [7.635, 6.543, 11.11], [1.282, 7.508, 22.154], [1.276, 0.506, 22.149], [6.615, 6.339, 17.394], [3.865, 9.253, 21.043], [7.672, 5.75, 22.575], [9.11, 2.258, 21.041], [10.354, 5.321, 14.388], [10.482, 9.266, 22.535], [3.86, 2.253, 21.036], [4.081, 1.608, 18.348], [9.52, 0.897, 16.561], [3.817, 10.31, 16.268], [7.588, 4.519, 17.537], [9.382, 7.532, 16.509], [6.522, 4.002, 22.142], [10.506, 0.64, 18.532], [9.118, 9.258, 21.055], [2.75, 7.505, 20.759], [3.222, 5.601, 17.185], [7.061, 4.546, 15.408], [8.987, 5.255, 18.765], [6.354, 0.722, 16.301], [4.598, 3.621, 14.731], [7.224, 0.824, 9.55], [5.92, 6.861, 15.234], [9.389, 3.62, 16.8], [5.64, 0.901, 12.941], [1.092, 1.694, 12.789], [3.105, 5.675, 12.067], [9.575, 3.756, 12.289], [2.858, 4.168, 13.465], [8.298, 9.39, 16.907]]}, "run_times": ["melt and quench of 2 cells with the learned potential PET-MAD, 64 runs (155 atoms): 2,011 to 4,575 s each on 4 vCPUs (AMD EPYC, Intel Xeon).", "r²SCAN relaxation, 128 runs (155 atoms): 317 to 1,698 s each on 16 vCPUs (AMD EPYC, Intel Xeon).", "HSE06 single point, 4 runs (155 atoms): 602 to 861 s each on 16 vCPUs (AMD EPYC)."]}